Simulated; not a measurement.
{"formula": "K2Mo2O7", "space_group": "P-1", "property": "relaxed structure and ground state", "method": {"name": "PBE+D3", "program": "dft", "in_general": "The crystal is relaxed with density functional theory in a plane-wave PAW code, using PBE+D3, with spin. That is PBE, a GGA functional, with the D3(BJ) correction for dispersion forces. DFT starts from a learned potential's guess (PET-MAD or PET-OMat) where that lies near the starting structure, and from the starting structure too where the guess goes far. A few collinear magnetic orders are tried wherever a moment survives, and the relaxation keeps the starting symmetry unless such an order lowers it. All this is at 0 K, for perfectly ordered crystals, without zero-point energy, spin–orbit coupling or a Hubbard U."}, "structure": {"cell": {"a": 6.967, "b": 7.274, "c": 7.595, "alpha": 81.96, "beta": 69.06, "gamma": 85.91}, "sites": [["K", "2i", 0.1969, 0.3409, 0.3392], ["K", "2i", 0.2572, 0.8819, 0.0662], ["Mo", "2i", 0.2579, 0.41, 0.8042], ["Mo", "2i", 0.3254, 0.8499, 0.555], ["O", "2i", 0.0069, 0.594, 0.152], ["O", "2i", 0.1192, 0.9601, 0.7136], ["O", "2i", 0.2074, 0.7092, 0.4559], ["O", "2i", 0.3292, 0.2689, 0.9792], ["O", "2i", 0.3524, 0.6484, 0.7678], ["O", "2i", 0.3826, 0.314, 0.5901], ["O", "2i", 0.4385, 0.0318, 0.3594]], "relaxed_in": "PBE+D3", "starting_structure": "a measured one from the Crystallography Open Database", "before_relaxation": {"space_group": "P-1", "cell": {"a": 6.95, "b": 7.24, "c": 7.51, "alpha": 82.5, "beta": 68, "gamma": 88}, "sites": [["K", "2i", 0.191, 0.3342, 0.3467], ["K", "2i", 0.2627, 0.8816, 0.0627], ["Mo", "2i", 0.255, 0.4122, 0.8045], ["Mo", "2i", 0.328, 0.8496, 0.5528], ["O", "2i", 0.0159, 0.5869, 0.1488], ["O", "2i", 0.1211, 0.9584, 0.7163], ["O", "2i", 0.211, 0.7072, 0.4487], ["O", "2i", 0.3221, 0.2749, 0.9817], ["O", "2i", 0.3384, 0.6463, 0.7686], ["O", "2i", 0.3829, 0.3165, 0.5852], ["O", "2i", 0.4449, 0.0365, 0.355]]}}, "values": {"volume_Å3_per_atom": 16.18, "density_g_per_cm3": 3.57, "formation_energy_eV_per_atom": -2.111, "band_gap_eV": 3.43, "least_direct_gap_eV": 3.43, "magnetic_order": "none"}, "measured": ["Measured at an unlisted temperature: a = 6.950 Å, b = 7.240 Å, c = 7.510 Å, α = 82.50°, β = 68.00° and γ = 88.00° (Kristallografiya 16, 742, 1971; COD 1530332). The relaxed volume is 2.5% larger. In the measured cell, the relaxed fractional coordinates put every atom within 0.10 Å of its measured place."], "notes_on_the_results": {"notes": ["Relaxed K₂Mo₂O₇: space group P-1, 22 atoms in the primitive cell, 16.18 Å³ per atom, 3.57 g/cm³", "Neighbours: K1 has 8 O (7 at 2.64 to 2.95 and 1 at 3.37 Å) [2 more O at 3.60 to 3.70 Å]. K2 has 9 O at 2.68 to 3.26 Å. Mo1 has 4 O (1 at 1.75, 2 at 1.76 and 1 at 1.85 Å) [MoO₄ tetrahedron, angles 106 to 113°]. Mo2 has 6 O (3 at 1.74 to 1.83 and 3 at 2.08 to 2.28 Å) [MoO₆ octahedron, uneven bonds, angles 76 to 104°]. O1 has 1 Mo at 1.75 Å and 2 K at 2.68 and 2.73 Å. O2 has 1 Mo at 1.74 Å and 3 K (1 at 2.82, 1 at 3.12 and 1 at 3.37 Å). O3 and O4 have 1 Mo at 1.75 to 1.76 Å and 3 K at 2.67 to 2.96 Å. O5 has 2 Mo at 1.85 and 2.08 Å (123° apart) and 2 K at 2.88 and 2.95 Å. O6 has 2 Mo at 1.76 and 2.28 Å (140° apart) and 1 K at 2.64 Å. O7 has 2 Mo at 1.83 and 2.23 Å (103° apart) and 3 K (1 at 2.73, 1 at 3.17 and 1 at 3.26 Å). The shortest Mo–Mo distance is 3.19 Å, K–K 3.65 Å and K–Mo 3.76 Å.", "Formation energy: −2.111 eV per atom, from bcc K (space group Im-3m), bcc Mo (space group Im-3m) and O₂ molecules.", "Magnetism: no moments survive from a start with parallel spins.", "Band gap (PBE+D3): 3.43 eV, direct, at a point near k = (0.37, −0.4, 0.43). The valence bands are as high at the zone-boundary point k = (0.5, 0.5, 0.5), to within 0.01 eV. Here k is in the reciprocal axes of the conventional cell."]}, "run_times": {"this_calculation": ["The learned potential PET-MAD, first guess at the structure, which DFT may not use (22 atoms): 13 s on 4 vCPUs (Intel Xeon).", "PBE+D3 single point, 2 runs (22 atoms): 8 s (36 k-points, spin-polarised) and 8 s (120 k-points) on 16 vCPUs.", "PBE+D3 relaxation (22 atoms, 36 k-points, 8 steps): 8 s on 16 vCPUs (AMD EPYC).", "PBE+D3 single point with band energies, 3 runs (22 atoms, 36 k-points): from 8 s (bands at 30 k-points) to 28 s (bands at 126 k-points) on 16 vCPUs, summing to 45 s.", "s-dftd3, D3 dispersion energies at several volumes (22 atoms): 1 s on 4 vCPUs (AMD EPYC).", "Together these used 19 vCPU-minutes."]}}